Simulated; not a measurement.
{"formula": "UGeO4", "space_group": "I4_1/a", "property": "electronic permittivity and Born charges", "method": {"name": "HSE06 perturbation theory, with the ions held, on the structure from r²SCAN+U (U = 1 eV on uranium), in its magnetic order and averaged over that order's domains", "program": "dft", "known_error": "In our tests of HSE06 on 15 magnetic insulators, beside four in which it gave no value or didn't finish, the electronic permittivity was typically 6% from the measured one, and no crystal's mean error was much over 10%, except in two compounds of Eu, whose values were 20 and 51% too high."}, "notes": ["The indices and the reflectance, at normal incidence, hold well below the gap and above the vibrations, and the polarisability is by Clausius and Mossotti's relation. A single permittivity is a mean over directions, and the single index and the reflectance follow from the mean electronic permittivity. The principal indices are listed lowest first, and the birefringence is their spread.", "Tensors have x along a and y in the plane of a and b, and a Born tensor is that of the atom at its site's listed position, with a row for each direction of the field.", "The structure's stability wasn't tested in HSE06.", "The values leave out spin–orbit coupling.", "The remaining notes are on the crystal's structure and ground state.", "The ground state's moments on uranium are the spins alone, without the orbital moments that spin–orbit coupling brings. The real moments on uranium, and their order, may be quite different, or they may vanish.", "In our tests on UO₂, CeO₂ and CeF₃, the gap in r²SCAN+U was about 1 to 3 eV too narrow (against the measured gaps in Chen and Kaltsoyannis, J. Phys. Chem. C 126, 11426, 2022; Lukens et al., Chemical Science, 2023; and Itoh et al., Journal of Luminescence, 2009).", "With spin–orbit coupling a gap in r²SCAN+U is usually too narrow, so it needn't be nearer the real one than the gap without.", "r²SCAN+U can choose the wrong magnetic order, or give one to a crystal that really has none."], "caution": "The crystal's structure or ground state is in some doubt; see the notes after the results.", "values": {"electronic_permittivity": 4.39, "refractive_index": 2.09, "principal_refractive_indices": [2.074, 2.074, 2.136], "birefringence": 0.062, "reflectance_below_the_gap": 0.125, "electronic_polarisability_Å3_per_formula_unit": 9.3, "electronic_permittivity_tensor": [[4.3, 0, 0], [0, 4.3, 0], [0, 0, 4.56]], "born_charges_e": [{"site": "U", "mean": 5.77, "tensor": [[5.41, -0.02, 0], [0.02, 5.41, 0], [0, 0, 6.48]]}, {"site": "Ge", "mean": 3.92, "tensor": [[4.19, -0.04, 0], [0.04, 4.19, 0], [0, 0, 3.39]]}, {"site": "O", "mean": -2.42, "tensor": [[-2.39, -0.64, -0.41], [-0.67, -2.41, 0.44], [-0.36, 0.5, -2.47]]}]}, "structure": {"origin_choice": 2, "cell": {"a": 5.095, "c": 11.318}, "sites": [["U", "4a", 0, 0.25, 0.125], ["Ge", "4b", 0, 0.25, 0.625], ["O", "16f", 0.157, 0.0057, 0.2962]], "relaxed_in": "r²SCAN+U (U = 1 eV on uranium)", "starting_structure": "a calculated one from the Materials Project"}, "ground_state": {"method": "r²SCAN+U", "program": "dft", "energy_above_hull_meV_per_atom": 9, "magnetic_order": "antiferromagnetic"}, "notes_on_the_results": {"notes": ["The remaining notes are on the crystal's structure and ground state.", "An order of the f orbitals strains the crystal by up to 0.5% and shifts atoms by up to 0.04 Å, which is averaged out in the structure that is given."]}, "run_times": {"this_property": ["HSE06 single point (24 atoms, 18 k-points, spin-polarised): 19 min on 16 vCPUs (Intel Xeon).", "HSE06 DFPT permittivity and Born charges with their ground state (24 atoms, 18 k-points, spin-polarised): 53 min on 32 vCPUs (Intel Xeon).", "Together these used 33 vCPU-hours."]}}